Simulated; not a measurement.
{"title": "HCl turning OH into H₂O, with H₂O as the proton's relay, on GaN(10-10), with one OH on each top Ga and one H on each top N", "sort": "an anion's removal by an acid", "process": "chemical etching, by neutral molecules or atoms in a vacuum, with no ions, light or solvent", "equation": "*Ga + *OH + HCl(g) + H₂O(g) → *Ga–Cl + H₂O(g) + H₂O(g)", "notation": "A star marks an atom that is bound to the rest of the solid, a dot a dangling bond, and (g) one molecule or atom in the gas.", "surface": "GaN(10-10), with one OH on each top Ga and one H on each top N.", "molecules": ["HCl, hydrogen chloride", "H₂O, water"], "series": [{"series": "A molecule parts over two of the surface's atoms (the proton's relay: H₂O; the surface: GaN(10-10), with one OH on each top Ga and one H on each top N; the atoms to which its halves are drawn: Ga and OH)", "what_changes": "the etchant", "here": "HCl"}, {"series": "A molecule parts over two of the surface's atoms (the etchant: HCl; the surface: GaN(10-10), with one OH on each top Ga and one H on each top N; the atoms to which its halves are drawn: Ga and OH)", "what_changes": "the proton's relay", "here": "H₂O"}, {"series": "A molecule parts over two of the surface's atoms (the etchant: HCl; the proton's relay: H₂O; the atoms to which its halves are drawn: a cation and OH)", "what_changes": "the surface and its site", "here": "GaN(10-10), with one OH on each top Ga and one H on each top N; Ga and OH"}], "method": {"slab": "The slab was cut from the bulk crystal, with 4 bilayers and the same ending on its back. That and the lowest 2 bilayers are held. The best arrangements from annealing with the learned potential PET-MAD-S were at most 0.01 eV lower in DFT. For this record DFT relaxed all but the 66 held atoms of the slab's 132 (Ga₄₈N₄₈H₂₄O₁₂), in a periodic cell of 10.85 by 10.35 Å at 118° (0.99 nm²) that is 30 Å high. The cell's sides and the held atoms' places were set beforehand, with our DFT code, another plane-wave PAW code.", "dft": "Plane-wave PAW DFT in VASP 6.6.1, with a cutoff of 500 eV, the Γ point alone, Gaussian smearing of 0.01 eV and a dipole correction. Each gas is one molecule in a box, at the same cutoff. The PAW datasets are VASP's Cl_h, Ga_d, H_GW, N_GW_new and O_GW_new, whose projectors are applied in real space on slabs. Structures were converged on r²SCAN+rVV10's own forces, to 0.03 eV/Å unless a doubt says otherwise, by our optimiser, in which a learned potential only chooses the next point. Each energy is then a single point from a fresh start, with its total moment held at a whole number. Where a closed shell on a slab had orbitals that polarise easily, or a narrow gap, a start with opposed moments was tried too, and a triplet if that won, if the gap was narrow or, in r²SCAN+rVV10, if one atom had filled and empty levels close together. A molecule with a small gap was tried at other total moments. Other methods began from r²SCAN+rVV10's moments, and on a slab kept an open shell's total. The lowest state is given, and that search can miss a lower one. The values in HSE06-D3(BJ), rev-vdW-DF2 and RPBE are such single points on r²SCAN+rVV10's structures, and not those methods' own minima or saddles. RPBE has no dispersion term, so can put a state that dispersion binds, as it does a large adsorbed molecule, far too high. Short launches in RPBE start each run, seed its spins, and print the charges of r²SCAN+rVV10's orbitals, which they then hold still. Their energies and forces, of which VASP can warn, aren't used. HSE06's exact exchange is on VASP's coarser grid (PRECFOCK = Fast), which by an estimate puts about 1% of such cases off by 0.02 to 0.05 eV, or over 10% of a small value.", "search": "Paths were searched with the potential PET-MAD (PET-MAD-S 1.6, learned from r²SCAN without spin), with D3(BJ) added. From 3 choices of reacting atoms it relaxed 128 poses with the bonds half made, tried to climb from 12 of them to saddles, and drove the bonds from 16 other starts, and found 8 paths, repeats included. The choices were of these sorts: over two bonded atoms; over two atoms that aren't bonded. 2 of the lowest paths were then tried in DFT. The record gives one that runs downhill from the gas if there is one, and otherwise the lowest, preferring those without side reactions. Each saddle has a negative curvature in DFT, and was followed down on both sides. A lower path, or another reaction altogether, may exist. Any barrier between the gas and the path's start wasn't searched for in DFT. Beside those counts, a second search from 30 new starts, with another learned potential, offered DFT two further paths. The lowest product was also sought by a second search, from new starts.", "zero_point_terms": "They are harmonic, from the vibrations of 12 atoms at and around the reacting bonds, with all the others held. DFT's are from central differences of 0.03 Å, which soften the turning of an X–H, so that a free H₂'s or HF's reads up to about 200i cm⁻¹. "}, "known_errors": ["This sort of step hasn't been checked against measurements. Where 17 saddles from the same search were set against experiments, mostly for small molecules on silicon and metals, r²SCAN+rVV10's energy from the gas was off by 0.38 eV on average (70% of their mean size), and too low in 16. These checks, and any counts of repeated searches, are from calculations in our DFT code, another code. The quickest 26 of 28 steps that were searched afresh in both codes had the same sort of outcome, though in one a search found only a part of the path. Their r²SCAN+rVV10 barriers and other energies differed by a mean 0.018 eV (under 2%), and by at most 0.05 eV but for two reaction energies (0.13 and 0.28 eV), whose searches probably found different products. The other 2 weren't compared.", "In a random 44 steps with a whole barrier, a harder search from another seed moved that by a mean 0.04 eV (3%), and lowered no highest saddle by over 0.05 eV, but in two it found only a barrier 0.3 or 0.5 eV (5 or 48%) higher. Of eight with a partial or stray path, it lowered one by 1.05 eV (75% of those barriers' mean). Of 11 with no barrier, it gave a saddle in one. ", "Energies are electronic ones, extrapolated to no smearing, with no zero-point, thermal or entropy terms and no spin–orbit coupling. They hold for this slab and coverage, and the slab's size wasn't varied for this case."], "reacting_bonds": {"mechanism_searched": "The molecule's Cl goes to Ga. Its H goes to OH, which leaves as H₂O. The proton goes by way of H₂O, which takes it and gives up one of its own.", "site_and_mechanism": "over two bonded atoms", "bonds_to_form": ["Ga85–Cl133", "O135–H134", "O97–H136"], "bonds_to_break": ["Cl133–H134", "O135–H136"], "bonds_free_to_break_or_stay": ["O97–Ga85"]}, "outcome": "One saddle was found on the path. The step's largest rise is from the path's end to the products apart.", "values": [{"quantity": "barrier", "definition": "The energy of the saddle less that of intermediate 1.", "eV": {"r²SCAN+rVV10": 0.29, "HSE06-D3(BJ)": 0.29, "rev-vdW-DF2": 0.29, "RPBE": 0.29}, "agreement": "The slab's 3 methods with dispersion span 0.00 eV, or 0% of r²SCAN+rVV10's value.", "zero_point_term_to_add_eV": {"r²SCAN+rVV10": 0.01}}, {"quantity": "saddle's energy from the gas", "definition": "The energy of the saddle less that of the reactants apart. It's negative where the saddle lies below the gas's level.", "eV": {"r²SCAN+rVV10": -1.07, "HSE06-D3(BJ)": -1.02, "rev-vdW-DF2": -0.9, "RPBE": -0.05}, "agreement": "The slab's 3 methods with dispersion agree on the sign, and span 0.17 eV, or 16% of r²SCAN+rVV10's value. RPBE, without dispersion, has the same sign as r²SCAN+rVV10.", "zero_point_term_to_add_eV": {"r²SCAN+rVV10": 0.23}}, {"quantity": "reverse barrier", "definition": "The energy of the saddle less that of the path's end.", "eV": {"r²SCAN+rVV10": 0.45, "HSE06-D3(BJ)": 0.5, "rev-vdW-DF2": 0.44, "RPBE": 0.6}, "agreement": "The slab's 3 methods with dispersion span 0.06 eV, or 13% of r²SCAN+rVV10's value.", "zero_point_term_to_add_eV": {"r²SCAN+rVV10": 0.01}}, {"quantity": "largest rise", "definition": "Each method's own largest rise from one state to a later one, between the reactants and the products, among the states that it calculated. In r²SCAN+rVV10 it's from the path's end to the products apart.", "eV": {"r²SCAN+rVV10": 0.95, "HSE06-D3(BJ)": 0.86, "rev-vdW-DF2": 0.8, "RPBE": 0.29}, "agreement": "The slab's 3 methods with dispersion span 0.15 eV, or 16% of r²SCAN+rVV10's value.", "zero_point_term_to_add_eV": {"r²SCAN+rVV10": -0.17}}, {"quantity": "adsorption energy", "definition": "The energy of the path's start less that of the reactants apart. It's negative where the gas binds, before it reacts. Only places near the reacting sites were searched.", "eV": {"r²SCAN+rVV10": -1.14, "HSE06-D3(BJ)": -1.07, "rev-vdW-DF2": -1.01, "RPBE": -0.23}, "agreement": "The slab's 3 methods with dispersion agree on the sign, and span 0.13 eV, or 11% of r²SCAN+rVV10's value. RPBE, without dispersion, has the same sign as r²SCAN+rVV10.", "zero_point_term_to_add_eV": {"r²SCAN+rVV10": 0.15}}, {"quantity": "reaction energy", "definition": "The energy of the products apart less that of the reactants apart. It's negative where the step releases energy. The surface after was relaxed from this path's end, and may not be in its lowest form.", "eV": {"r²SCAN+rVV10": -0.58, "HSE06-D3(BJ)": -0.66, "rev-vdW-DF2": -0.54, "RPBE": -0.46}, "agreement": "The slab's 3 methods with dispersion agree on the sign, and span 0.12 eV, or 21% of r²SCAN+rVV10's value. RPBE, without dispersion, has the same sign as r²SCAN+rVV10.", "zero_point_term_to_add_eV": {"r²SCAN+rVV10": 0.05}}, {"quantity": "reaction energy before anything leaves", "definition": "The energy of the path's end less that of the reactants apart.", "eV": {"r²SCAN+rVV10": -1.52, "HSE06-D3(BJ)": -1.52, "rev-vdW-DF2": -1.35, "RPBE": -0.65}, "agreement": "The slab's 3 methods with dispersion agree on the sign, and span 0.17 eV, or 11% of r²SCAN+rVV10's value. RPBE, without dispersion, has the same sign as r²SCAN+rVV10.", "zero_point_term_to_add_eV": {"r²SCAN+rVV10": 0.22}}, {"quantity": "desorption energy of what leaves", "definition": "The energy of the products apart less that of the path's end. It includes the surface's relaxation afterwards, and no barrier to it was searched for.", "eV": {"r²SCAN+rVV10": 0.95, "HSE06-D3(BJ)": 0.86, "rev-vdW-DF2": 0.8, "RPBE": 0.19}, "agreement": "The slab's 3 methods with dispersion agree on the sign, and span 0.15 eV, or 16% of r²SCAN+rVV10's value. RPBE, without dispersion, has the same sign as r²SCAN+rVV10.", "zero_point_term_to_add_eV": {"r²SCAN+rVV10": -0.17}}], "rate_constants": {"about": "log₁₀ of rates in s⁻¹ over one saddle at one site, by harmonic transition-state theory. Each takes its method's energies, and r²SCAN+rVV10's quantum vibrations of the atoms that the zero-point terms cover, with those under 50 cm⁻¹ raised to that. The spread is that of the methods with dispersion. It isn't the whole error, since tunnelling, other paths, anharmonic motion and the other atoms' entropy are left out. None is given where a barrier is too low for the theory, or from a molecule that the method binds by under 3kT. They haven't been checked against measurements, and aren't rates of growth or etching.", "tables": [{"of": "From intermediate 1 over the saddle. The molecule can desorb instead, so this doesn't rank gases by how readily they react. The products lie above this saddle, so the whole step can be far slower.", "rates": [{"celsius": 25, "log10_per_second": {"r²SCAN+rVV10": 7.5, "HSE06-D3(BJ)": 7.5, "rev-vdW-DF2": 7.5, "RPBE": 7.4}, "spread_in_decades": 0.0}, {"celsius": 250, "log10_per_second": {"r²SCAN+rVV10": 10.0, "HSE06-D3(BJ)": 10.0, "rev-vdW-DF2": 10.0, "RPBE": null}, "spread_in_decades": 0.0}, {"celsius": 600, "log10_per_second": {"r²SCAN+rVV10": 11.4, "HSE06-D3(BJ)": 11.4, "rev-vdW-DF2": 11.4, "RPBE": null}, "spread_in_decades": 0.0}]}, {"of": "Backwards from the path's end over the saddle. The molecule can desorb instead, so this doesn't rank gases by how readily they react.", "rates": [{"celsius": 25, "log10_per_second": {"r²SCAN+rVV10": 4.0, "HSE06-D3(BJ)": 3.1, "rev-vdW-DF2": 4.1, "RPBE": null}, "spread_in_decades": 1.0}, {"celsius": 250, "log10_per_second": {"r²SCAN+rVV10": 7.1, "HSE06-D3(BJ)": 6.6, "rev-vdW-DF2": 7.2, "RPBE": null}, "spread_in_decades": 0.6}, {"celsius": 600, "log10_per_second": {"r²SCAN+rVV10": 8.8, "HSE06-D3(BJ)": 8.5, "rev-vdW-DF2": 8.8, "RPBE": null}, "spread_in_decades": 0.3}]}]}, "notes": ["Where two minima follow each other on the path, the saddle between them wasn't located. They can differ in conformation or in bonding.", "Cl133–H134 and O135–H136 parted between the path's start and intermediate 1, along a rough scan that rose by 0.01 eV at most and stayed below the highest saddle.", "A separate search over sites and conformers found no product of this equation alone that lies more than 0.05 eV below this path's."], "states": {"about": "All of these are r²SCAN+rVV10's, unless a key names another method. An atom's number is its place in the cell, and a bonded neighbour is any atom within about 1.3 times the sum of the covalent radii, which at a saddle can be a mere contact. Energies count from the surface before the step, with any arriving gas far away. An imaginary wavenumber is from DFT's curvature along a direction that the optimiser's model gave, so its size is roughly a lower limit. Stiff vibrations are the harmonic ones above 1300 cm⁻¹, of the atoms around the reacting bonds alone. A slab's gap and edges are those of the whole thin slab at its k-points, surface states and underside included, so they aren't the material's own. Where a molecule has no bound empty level, its LUMO is a state of its box. The dipole is the whole cell's, and is positive where its positive end is on top. Bader's charges are from VASP's smooth valence density, in basins that critic2 found, and in tests lay up to 0.23 e from those of our DFT code (about 6% of Si's, and 10% of H's). ", "in_order": [{"state": "the surface before the step", "is": "a minimum", "lengths_Å": {"O97–Ga85": 1.83}, "stiff_vibrations_per_cm": [3347, 3713], "bonded_neighbours_Å": {"Ga85": "O97 1.83, N79 1.94, N81 1.95, N91 1.95", "O97": "H98 0.97, Ga85 1.83"}, "bader_charges_e": {"Ga85": 1.7, "O97": -1.29}, "gap_eV": {"r²SCAN+rVV10": 2.88, "HSE06-D3(BJ)": 3.84}, "band_edges_from_the_vacuum_eV": {"r²SCAN+rVV10": {"highest_filled": -6.52, "lowest_empty": -3.64}, "HSE06-D3(BJ)": {"highest_filled": -7.13, "lowest_empty": -3.3}}, "dipole_e_Å": -0.02}, {"state": "the first arriving gas", "is": "a molecule of HCl", "lengths_Å": {"Cl133–H134": 1.28}, "stiff_vibrations_per_cm": [2979], "bonded_neighbours_Å": {"Cl133": "H134 1.28", "H134": "Cl133 1.28"}, "bader_charges_e": {"Cl133": -0.3, "H134": 0.3}, "homo_lumo_gap_eV": {"r²SCAN+rVV10": 7.79, "HSE06-D3(BJ)": 8.3}}, {"state": "the second arriving gas", "is": "a molecule of H₂O", "lengths_Å": {"O135–H136": 0.96}, "stiff_vibrations_per_cm": [1629, 3778, 3882], "bonded_neighbours_Å": {"O135": "H136 0.96, H137 0.96", "H136": "O135 0.96"}, "bader_charges_e": {"O135": -1.25, "H136": 0.62}, "homo_lumo_gap_eV": {"r²SCAN+rVV10": 7.19, "HSE06-D3(BJ)": 7.95}}, {"state": "the path's start", "is": "a minimum", "energy_eV": -1.14, "lengths_Å": {"Ga85–Cl133": 4.1, "O135–H134": 1.5, "O97–H136": 1.51, "Cl133–H134": 1.37, "O135–H136": 1.02, "O97–Ga85": 1.86}, "stiff_vibrations_per_cm": [1630, 1834, 2696, 3335, 3449, 3825], "bonded_neighbours_Å": {"Ga85": "O97 1.86, N79 1.94, N81 1.94, N91 1.94", "O97": "H98 0.98, Ga85 1.86", "Cl133": "H134 1.37", "H134": "Cl133 1.37", "O135": "H137 0.96, H136 1.02", "H136": "O135 1.02"}, "bader_charges_e": {"Ga85": 1.7, "O97": -1.32, "Cl133": -0.52, "H134": 0.45, "O135": -1.3, "H136": 0.68, "sum over the atoms from the gas": -0.03}, "gap_eV": {"r²SCAN+rVV10": 2.89, "HSE06-D3(BJ)": 3.84}, "dipole_e_Å": 0.11}, {"state": "intermediate 1", "is": "a minimum", "energy_eV": -1.36, "lengths_Å": {"Ga85–Cl133": 3.94, "O135–H134": 1.0, "O97–H136": 1.05, "Cl133–H134": 1.95, "O135–H136": 1.45, "O97–Ga85": 1.93}, "stiff_vibrations_per_cm": [1608, 1709, 2289, 2836, 3059, 3290, 3806], "bonded_neighbours_Å": {"Ga85": "N91 1.92, N79 1.92, N81 1.93, O97 1.93", "O97": "H98 1.01, H136 1.05, Ga85 1.93", "Cl133": "none", "H134": "O135 1.00", "O135": "H137 0.96, H134 1.00", "H136": "O97 1.05"}, "bader_charges_e": {"Ga85": 1.71, "O97": -1.36, "Cl133": -0.77, "H134": 0.65, "O135": -1.28, "H136": 0.7}, "gap_eV": {"r²SCAN+rVV10": 2.85, "HSE06-D3(BJ)": 3.79}, "dipole_e_Å": -0.1}, {"state": "the saddle", "is": "a saddle", "energy_eV": -1.07, "lengths_Å": {"Ga85–Cl133": 2.36, "O135–H134": 0.97, "O97–H136": 0.98, "Cl133–H134": 2.28, "O135–H136": 1.77, "O97–Ga85": 2.55}, "angles_deg": {"H134–Cl133–Ga85": 119, "O97–Ga85–Cl133": 74, "Cl133–H134–O135": 141, "H136–O135–H134": 88, "O135–H136–O97": 173, "Ga85–O97–H136": 116}, "stiff_vibrations_per_cm": [1612, 1677, 3036, 3331, 3405, 3633, 3835], "bonded_neighbours_Å": {"Ga85": "N91 1.96, N79 1.96, N81 1.98, Cl133 2.36", "O97": "H136 0.98, H98 1.00", "Cl133": "Ga85 2.36", "H134": "O135 0.97", "O135": "H137 0.96, H134 0.97", "H136": "O97 0.98"}, "bader_charges_e": {"Ga85": 1.66, "O97": -1.38, "Cl133": -0.67, "H134": 0.64, "O135": -1.28, "H136": 0.67}, "gap_eV": {"r²SCAN+rVV10": 2.87, "HSE06-D3(BJ)": 3.82}, "dipole_e_Å": 0.26}, {"state": "the path's end", "is": "a minimum", "energy_eV": -1.52, "lengths_Å": {"Ga85–Cl133": 2.22, "O135–H134": 0.97, "O97–H136": 0.97, "Cl133–H134": 2.36, "O135–H136": 1.88, "O97–Ga85": 4.15}, "stiff_vibrations_per_cm": [1620, 1639, 3340, 3466, 3604, 3689, 3848], "bonded_neighbours_Å": {"Ga85": "N91 1.93, N79 1.93, N81 1.93, Cl133 2.22", "O97": "H136 0.97, H98 0.98", "Cl133": "Ga85 2.22", "H134": "O135 0.97", "O135": "H137 0.96, H134 0.97", "H136": "O97 0.97"}, "bader_charges_e": {"Ga85": 1.63, "O97": -1.36, "Cl133": -0.65, "H134": 0.64, "O135": -1.28, "H136": 0.66}, "gap_eV": {"r²SCAN+rVV10": 2.89, "HSE06-D3(BJ)": 3.85}, "dipole_e_Å": 0.19}, {"state": "the surface after the step", "is": "a minimum", "lengths_Å": {"Ga85–Cl133": 2.2}, "stiff_vibrations_per_cm": [3343], "bonded_neighbours_Å": {"Ga85": "N81 1.94, N91 1.94, N79 1.94, Cl133 2.20", "Cl133": "Ga85 2.20"}, "bader_charges_e": {"Ga85": 1.62, "Cl133": -0.63}, "gap_eV": {"r²SCAN+rVV10": 2.89, "HSE06-D3(BJ)": 3.85}, "band_edges_from_the_vacuum_eV": {"r²SCAN+rVV10": {"highest_filled": -6.8, "lowest_empty": -3.91}, "HSE06-D3(BJ)": {"highest_filled": -7.42, "lowest_empty": -3.57}}, "dipole_e_Å": -0.17}, {"state": "the first leaving gas", "is": "a molecule of H₂O", "lengths_Å": {"O97–H136": 0.96}, "stiff_vibrations_per_cm": [1635, 3781, 3884], "bonded_neighbours_Å": {"O97": "H98 0.96, H136 0.96", "H136": "O97 0.96"}, "bader_charges_e": {"O97": -1.23, "H136": 0.62}, "homo_lumo_gap_eV": {"r²SCAN+rVV10": 7.2, "HSE06-D3(BJ)": 7.96}}, {"state": "the second leaving gas", "is": "a molecule of H₂O", "lengths_Å": {"O135–H134": 0.96}, "stiff_vibrations_per_cm": [1636, 3785, 3889], "bonded_neighbours_Å": {"H134": "O135 0.96", "O135": "H137 0.96, H134 0.96"}, "bader_charges_e": {"H134": 0.62, "O135": -1.26}, "homo_lumo_gap_eV": {"r²SCAN+rVV10": 7.19, "HSE06-D3(BJ)": 7.96}}]}, "structures": {"about": "Positions in Å of the reacting groups and the atoms that hold them, with the vacuum along +z. The minima and saddles are r²SCAN+rVV10's. The slab is periodic in its plane, so two bonded atoms may be printed a cell apart.", "the path's start": "N79 -3.40 6.26 16.47; N81 -0.59 7.78 16.40; Ga85 -2.27 7.56 17.36; N91 -3.21 9.26 17.32; O97 -1.71 6.99 19.04; H98 -0.90 7.47 19.29; Cl133 -4.65 8.70 20.50; H134 -4.02 7.53 20.85; O135 -3.23 6.25 20.92; H136 -2.52 6.52 20.23; H137 -2.79 6.08 21.76", "the saddle": "N79 -3.38 6.26 16.51; N81 -0.64 7.78 16.51; Ga85 -2.33 7.59 17.51; N91 -3.21 9.32 17.26; O97 -0.59 6.69 19.15; H98 0.05 7.43 19.35; Cl133 -3.39 7.55 19.62; H134 -2.45 6.32 21.30; O135 -1.70 5.73 21.48; H136 -0.93 6.38 20.02; H137 -1.34 6.01 22.32", "the path's end": "N79 -3.40 6.26 16.45; N81 -0.61 7.77 16.48; Ga85 -2.33 7.59 17.35; N91 -3.23 9.30 17.27; O97 0.62 5.89 19.72; H98 0.55 6.87 19.75; Cl133 -2.38 7.19 19.53; H134 -1.85 5.53 21.11; O135 -1.26 4.90 21.55; H136 0.17 5.55 20.51; H137 -1.35 5.08 22.49"}, "run_times": ["search for the step's paths with the learned potential PET-MAD and D3(BJ) (137 atoms): 3,216 s on 16 vCPUs (Intel Xeon).", "starts for a second search with the learned potential PET-MAD and D3(BJ) (137 atoms): 402 s on 8 vCPUs (AMD EPYC).", "searches for saddles and their ends with a learned potential, and not DFT (137 atoms): 67 s on one shared H100.", "single points on a second search's paths with the learned potential PET-MAD and D3(BJ) (137 atoms): 201 s on 4 vCPUs (AMD EPYC).", "r²SCAN+rVV10 relaxation in VASP, with the learned potential PET-MAD choosing the steps, 10 runs (131 to 137 atoms): 481 to 893 s each on 32 vCPUs (AMD EPYC, Intel Xeon).", "r²SCAN+rVV10 single point in VASP, after a rough start in RPBE, 14 runs (131 to 137 atoms): 315 to 587 s each on 32 vCPUs (AMD EPYC, Intel Xeon).", "r²SCAN+rVV10 relaxation of a molecule in VASP, with the learned potential PET-MAD choosing the steps, 4 runs (2 to 3 atoms): 57 to 89 s each on 8 vCPUs (AMD EPYC, Intel Xeon).", "r²SCAN+rVV10 single point of a molecule in VASP, after a rough start in RPBE, 4 runs (2 to 3 atoms): 65 to 91 s each on 8 vCPUs (AMD EPYC, Intel Xeon).", "r²SCAN+rVV10 search for saddles and their ends in VASP, with the learned potential PET-MAD choosing the steps (137 atoms): 17,643 s on 32 vCPUs (AMD EPYC).", "search for the lowest product with the learned potential PET-MAD and D3(BJ), 2 runs (134 to 137 atoms): 145 to 261 s each on 16 vCPUs (AMD EPYC, Intel Xeon).", "first guesses at the step's saddles with the learned potential PET-MAD and D3(BJ) (134 atoms): 185 s on 16 vCPUs (Intel Xeon).", "relaxations with a learned potential, and not DFT (131 atoms): 17 s on one shared H100.", "relaxations with the learned potential PET-MAD and D3(BJ) (131 atoms): 32 s on 8 vCPUs (Intel Xeon).", "rev-vdW-DF2 single point of a molecule in VASP, after a rough start in RPBE, 4 runs (2 to 3 atoms): 26 to 52 s each on 8 vCPUs (AMD EPYC, Intel Xeon).", "RPBE single point of a molecule in VASP, after a rough start in RPBE, 4 runs (2 to 3 atoms): 19 to 26 s each on 8 vCPUs (AMD EPYC, Intel Xeon).", "HSE06-D3(BJ) single point of a molecule in VASP, after a rough start in RPBE, 4 runs (2 to 3 atoms): 24 to 37 s each on 8 vCPUs (AMD EPYC, Intel Xeon).", "rev-vdW-DF2 single point in VASP, after a rough start in RPBE, 6 runs (131 to 137 atoms): 233 to 467 s each on 16 vCPUs (AMD EPYC, Intel Xeon).", "RPBE single point in VASP, after a rough start in RPBE, 6 runs (131 to 137 atoms): 242 to 341 s each on 16 vCPUs (AMD EPYC, Intel Xeon).", "HSE06-D3(BJ) single point in VASP, after a rough start in RPBE, 6 runs (131 to 137 atoms): 718 to 1,298 s each on 32 vCPUs (AMD EPYC, Intel Xeon).", "r²SCAN+rVV10 force constants by finite differences in VASP, 6 runs (131 to 137 atoms): 3,077 to 11,024 s each on 32 vCPUs (AMD EPYC, Intel Xeon).", "r²SCAN+rVV10 force constants by finite differences in VASP, 4 runs (2 to 3 atoms): 359 to 509 s each on 8 vCPUs (AMD EPYC, Intel Xeon)."]}